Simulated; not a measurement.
{"formula": "Zn2SnO4", "space_group": "P4_122", "property": "a dopant's or impurity's charge states, levels and formation energy", "of": {"defect": "Au on Sn's site"}, "series": ["Guests on Sn's site in Zn2SnO4 (P4_122)", "Au on Sn's site in different crystals"], "results": {"r²SCAN": {"method": {"name": "r²SCAN supercell at one k-point, searched from several starting structures in PBEsol, corrected for its size, and set against HSE06's band edges", "program": "VASP 6.6.1 for the supercells and the alignment of the band edges, and our DFT code for the host's permittivities, gap in HSE06 and competing phases, with our own scripts for the search, the relaxations and the size correction", "known_error": "As it's run here, against 33 measured levels of 4d and 5d metals on a site (21 in Si or Ge), this method was 0.18 eV off on average, or 14% of the gap (35% at worst), and mostly too high, where guessing mid-gap is 26% off. Any that it didn't find in the gap (5) count as at its edge. That passed our mark. The tests of the method as it's run here weren't blind: the calculation, and our rules for which values count, were refined after results on those cases had been seen, though nothing was fitted to them. Formation energies were checked only for 8 interstitial 3d metals in Si, and were 0.43 eV (16%) from measured ones on average, and mostly too low.", "formation_energies": "They are VASP's, and aren't shifted to our DFT code's, since no repeat in that code gave one. Only one of the host's elements is set by our DFT code's formation energy of the host. VASP's PAW files here are lighter, and on 247 binary compounds such files' formation energies differed from our DFT code's by 2% on average, but by up to 0.6 eV an ion in oxides."}, "values": {"stable_charges": null, "transition_levels": null, "formation_energy_with_fermi_level_at_valence_band_top_eV": null, "formation_energy_with_fermi_level_in_mid_gap_eV": null}}, "HSE06": {"method": {"name": "HSE06 supercell at one k-point, with the atoms relaxed from where r²SCAN left them after a search in PBEsol, and corrected for its size", "program": "Our DFT code, after the semilocal runs in VASP 6.6.1, with our own scripts for the search, the relaxations and the size correction", "known_error": "As it's run here, against 33 measured levels of 4d and 5d metals on a site (21 in Si or Ge), this method was 0.12 eV off on average, or 10% of the gap (32% at worst), and mostly too high, where guessing mid-gap is 26% off. Any that it didn't find in the gap (6) count as at its edge. That passed our mark. The tests of the method as it's run here weren't blind: the calculation, and our rules for which values count, were refined after results on those cases had been seen, though nothing was fitted to them."}, "values": {"stable_charges": null, "transition_levels": null}}, "DD-RSH-CAM": {"method": {"name": "DD-RSH-CAM supercell at one k-point, with the atoms relaxed from where r²SCAN left them after a search in PBEsol, and corrected for its size", "program": "Our DFT code, after the semilocal runs in VASP 6.6.1, with our own scripts for the search, the relaxations and the size correction", "known_error": "As it's run here, against 31 measured levels of 4d and 5d metals on a site (21 in Si or Ge), this method was 0.17 eV off on average, or 13% of the gap (32% at worst), and mostly too high, where guessing mid-gap is 25% off. Any that it didn't find in the gap (6) count as at its edge. That passed our mark. It gave no value for 2 more. The tests of the method as it's run here weren't blind: the calculation, and our rules for which values count, were refined after results on those cases had been seen, though nothing was fitted to them."}, "values": {"stable_charges": null, "transition_levels": null}}}, "agreement": "No functional gave this defect settled charges or levels, so there are none to compare.", "explaining_quantities": {"about": "These are for the first supercell, and the charges that came out stable, except those whose energy is only an estimate. Each functional relaxes from the last one's structure, and stops once it's predicted to gain under 8 meV more (16 in r²SCAN, after its first step), so distances may be a few hundredths of an Å off its own minimum, or still the last one's. One k-point can split bonds that should be equal, by as much as 6% for a soft centre in a narrow gap, and so a splitting of that size doesn't show a real distortion. A guest's move off its site may be false too. Orbitals are Kohn–Sham ones at the supercell's one k-point, which misses the band edges, and count from that functional's own valence-band top with no correction for the cell's charge, so they aren't transition levels. The nearest atoms needn't all be bonded.", "host_band_edges_on_r²SCAN's_structure_with_the_mean_potentials_aligned": {"r²SCAN": {"valence_band_top_eV": 0.0, "conduction_band_bottom_eV": 2.01}, "HSE06": {"valence_band_top_eV": -0.96, "conduction_band_bottom_eV": 2.31}}, "r²SCAN": {"moments_and_shares": "within VASP's atomic spheres", "nearest_atoms_of_the_replaced_atom_Å": {"O": [2.04, 2.04, 2.08, 2.08, 2.11, 2.11]}, "by_charge": {"+1": {"is_settled": false, "nearest_atoms_Å": {"O": [2.01, 2.01, 2.03, 2.03, 2.04, 2.05]}, "guest_off_its_site_Å": 0.06, "largest_move_of_a_host_atom_Å": 0.07, "the_cell's_moment_μB": 0, "highest_filled_orbital": {"eV": -0.08, "percent_on_the_guest": 0}, "lowest_empty_orbital": {"eV": 1.55, "percent_on_the_guest": 41}}, "0": {"is_settled": false, "nearest_atoms_Å": {"O": [2.02, 2.02, 2.06, 2.07, 2.26, 2.26]}, "guest_off_its_site_Å": 0.04, "largest_move_of_a_host_atom_Å": 0.19, "the_cell's_moment_μB": 1, "moment_on_the_guest_μB": 0.36, "highest_filled_orbital": {"eV": 0.75, "percent_on_the_guest": 37}, "lowest_empty_orbital": {"eV": 1.76, "percent_on_the_guest": 42}}, "-1": {"is_settled": false, "nearest_atoms_Å": {"O": [2.02, 2.03, 2.07, 2.07, 2.56, 2.57]}, "guest_off_its_site_Å": 0.01, "largest_move_of_a_host_atom_Å": 0.5, "the_cell's_moment_μB": 0, "highest_filled_orbital": {"eV": 1.11, "percent_on_the_guest": 34}, "lowest_empty_orbital": {"eV": 2.62, "percent_on_the_guest": 49}}}}, "HSE06": {"moments_and_shares": "Hirshfeld's and Voronoi's, in our DFT code", "nearest_atoms_of_the_replaced_atom_Å": {"O": [2.03, 2.03, 2.07, 2.07, 2.1, 2.1]}, "by_charge": {"+1": {"is_settled": false, "nearest_atoms_Å": {"O": [1.98, 1.98, 1.99, 2.0, 2.01, 2.01]}, "guest_off_its_site_Å": 0.06, "largest_move_of_a_host_atom_Å": 0.09, "the_cell's_moment_μB": 0, "highest_filled_orbital": {"eV": -0.06, "percent_on_the_guest": 0}, "lowest_empty_orbital": {"eV": 3.17, "percent_on_the_guest": 37}}, "0": {"is_settled": false, "nearest_atoms_Å": {"O": [1.99, 2.0, 2.03, 2.03, 2.23, 2.24]}, "guest_off_its_site_Å": 0.04, "largest_move_of_a_host_atom_Å": 0.18, "the_cell's_moment_μB": 1, "moment_on_the_guest_μB": 0.38, "highest_filled_orbital": {"eV": 1.02, "percent_on_the_guest": 31}, "lowest_empty_orbital": {"eV": 3.21, "percent_on_the_guest": 38}}, "-1": {"is_settled": false, "nearest_atoms_Å": {"O": [1.99, 1.99, 2.03, 2.03, 2.54, 2.56]}, "guest_off_its_site_Å": 0.02, "largest_move_of_a_host_atom_Å": 0.5, "the_cell's_moment_μB": 0, "highest_filled_orbital": {"eV": 1.29, "percent_on_the_guest": 28}, "lowest_empty_orbital": {"eV": 4.11, "percent_on_the_guest": 0}}}}, "DD-RSH-CAM": {"moments_and_shares": "Hirshfeld's and Voronoi's, in our DFT code", "nearest_atoms_of_the_replaced_atom_Å": {"O": [2.01, 2.02, 2.06, 2.06, 2.09, 2.09]}, "by_charge": {"+1": {"is_settled": false, "nearest_atoms_Å": {"O": [1.96, 1.96, 1.98, 1.98, 2.0, 2.0]}, "guest_off_its_site_Å": 0.06, "largest_move_of_a_host_atom_Å": 0.09, "the_cell's_moment_μB": 0, "highest_filled_orbital": {"eV": -0.04, "percent_on_the_guest": 0}, "lowest_empty_orbital": {"eV": 4.93, "percent_on_the_guest": 37}}, "0": {"is_settled": false, "nearest_atoms_Å": {"O": [1.99, 1.99, 2.03, 2.04, 2.23, 2.24]}, "guest_off_its_site_Å": 0.03, "largest_move_of_a_host_atom_Å": 0.19, "the_cell's_moment_μB": 1, "moment_on_the_guest_μB": 0.37, "highest_filled_orbital": {"eV": 0.99, "percent_on_the_guest": 30}, "lowest_empty_orbital": {"eV": 4.81, "percent_on_the_guest": 38}}, "-1": {"is_settled": false, "nearest_atoms_Å": {"O": [1.99, 1.99, 2.03, 2.03, 2.55, 2.55]}, "guest_off_its_site_Å": 0.01, "largest_move_of_a_host_atom_Å": 0.5, "the_cell's_moment_μB": 0, "highest_filled_orbital": {"eV": 1.44, "percent_on_the_guest": 27}, "lowest_empty_orbital": {"eV": 5.61, "percent_on_the_guest": 0}}, "-2": {"is_settled": false, "nearest_atoms_Å": {"O": [2.14, 2.15, 2.21, 2.23, 2.52, 2.52]}, "guest_off_its_site_Å": 0.03, "largest_move_of_a_host_atom_Å": 0.48, "the_cell's_moment_μB": 1, "moment_on_the_guest_μB": 0.55, "highest_filled_orbital": {"eV": 2.38, "percent_on_the_guest": 37}, "lowest_empty_orbital": {"eV": 5.64, "percent_on_the_guest": 1}}}}}, "structure": {"host": {"relaxed_in": "r²SCAN", "relaxed_by": "our DFT code", "cell": {"a": 6.133, "c": 8.615}, "sites": [["Zn", "4a", 0, 0.225, 0], ["Zn", "4c", 0.2538, 0.2538, 0.375], ["Sn", "4b", 0.5, 0.2339, 0], ["O", "8d", 0.0103, 0.2554, 0.7561], ["O", "8d", 0.2574, 0.4776, 0.9901]], "starting_structure": "a calculated one from the Alexandria database"}, "defect_in_r²SCAN": {"supercell_vectors_Å": [[6.133, 6.133, -8.615], [6.133, -6.133, -8.615], [-6.133, 6.133, -8.615]], "the_16_nearest_atoms_from_the_guest_by_charge_Å": {"+1, not settled": [["O", -1.46, -1.39, -0.06], ["O", 1.45, -1.39, 0.05], ["O", 0.13, 0.05, 2.02], ["O", -0.13, 0.05, -2.03], ["O", 1.47, 1.42, 0.07], ["O", -1.47, 1.42, -0.08], ["Zn", 3.08, -0.12, 0.0], ["Zn", -3.09, -0.12, -0.01], ["Zn", 1.7, -1.51, 2.16], ["Zn", -1.69, -1.51, -2.17], ["Sn", 1.65, 1.57, 2.16], ["Sn", -1.64, 1.58, -2.18], ["Zn", -1.49, -3.06, 1.08], ["Zn", 1.49, -3.06, -1.09], ["Zn", -1.54, 0.07, 3.23], ["Zn", 1.55, 0.07, -3.24]], "0, not settled": [["O", 1.46, -1.39, 0.08], ["O", -1.47, -1.39, -0.09], ["O", 1.48, 1.44, 0.09], ["O", -1.48, 1.44, -0.1], ["O", 0.18, 0.08, 2.25], ["O", -0.19, 0.08, -2.26], ["Zn", 3.06, -0.1, 0.01], ["Zn", -3.06, -0.1, -0.01], ["Zn", 1.65, -1.46, 2.18], ["Zn", -1.65, -1.46, -2.19], ["Sn", 1.62, 1.57, 2.18], ["Sn", -1.62, 1.57, -2.19], ["Zn", -1.48, -3.01, 1.07], ["Zn", 1.48, -3.01, -1.07], ["Zn", -1.52, 0.09, 3.26], ["Zn", 1.52, 0.09, -3.26]], "-1, not settled": [["O", -1.47, -1.39, -0.11], ["O", 1.47, -1.39, 0.1], ["O", 1.47, 1.45, 0.13], ["O", -1.47, 1.45, -0.14], ["O", 0.27, 0.1, 2.55], ["O", -0.27, 0.1, -2.56], ["Zn", -3.04, -0.07, -0.03], ["Zn", 3.04, -0.08, 0.03], ["Zn", 1.6, -1.4, 2.21], ["Zn", -1.61, -1.4, -2.21], ["Sn", 1.6, 1.58, 2.22], ["Sn", -1.61, 1.58, -2.22], ["Zn", -1.47, -2.97, 1.06], ["Zn", 1.47, -2.98, -1.06], ["Zn", -1.47, 3.1, 1.05], ["Zn", 1.47, 3.1, -1.06]]}}}, "notes": {"on all the methods": ["Charges from +1 to −3 were calculated, in a supercell of 112 atoms whose images lie 12.2 Å apart. There, at one mean-value k-point, away from Γ, VASP relaxed 34 defect structures with PBEsol, and then, with r²SCAN, the best at each charge that the defect held. A relaxation stops, often at its first step in the second functional, once it is predicted to gain under 4 meV more in the first or 8 meV in the second (16 after its first step), and that gain is counted. One that runs out of steps may have up to 50 meV left. The size correction (after Kumagai and Oba) uses a static permittivity of 10.9.", "Only the nearest neighbours are listed, so longer bonds may be left out.", "Every value leaves out spin–orbit coupling, which in r²SCAN hardly changes the host's gap. It is strong in the 5d shell of Au, so any level or spin that involves that shell is less sure.", "The host was relaxed with its symmetry kept. On a coarser k-mesh that both codes took, VASP's gap with the supercell's PAW files differs from our DFT code's in HSE06 by −0.052 eV (−1.6%), and in DD-RSH-CAM by −0.070 eV (−1.5%). The conduction-band bottom is set by our DFT code's gap, so depths below it from VASP's cells would change by as much against VASP's own.", "DD-RSH-CAM's share of exact exchange comes from the electronic permittivity in r²SCAN, and wasn't made self-consistent. Fitted to the screening in the random-phase approximation on r²SCAN's bands, its inverse range is 1.46 Å⁻¹.", "The search can miss a lower structure. In the quickest 59 settled defects of a random sample, twelve further random starting structures at each charge that they held lowered the least energy at some Fermi level by over 0.1 eV in 8, in r²SCAN's first supercell, and by up to 1.3 eV (26% of that gap). This record's search had no such random structures.", "To scale any error here, 0.1 eV is 3.1% of this crystal's gap in HSE06. The tests and other runs of ours that the methods' notes cite mostly used earlier builds of the programs."], "on r²SCAN": ["The band edges are HSE06's, by our DFT code, 3.3 eV apart, with the top placed by VASP. Aligned by the mean electrostatic potential, HSE06's valence-band top lies 0.96 eV below r²SCAN's, and its conduction-band bottom 0.30 eV above r²SCAN's, whose gap is 2.01 eV with the supercell's settings. Unless it is said below, a deep level stays put while those edges move, so its depth changes by that edge's shift.", "The defect's levels aren't settled, since at a charge of −1 a run didn't finish or didn't settle.", "The study goes on without counting those runs of the defect, so none of the numbers below is settled. As the Fermi level rises through the gap, the defect's charge goes from +1 to 0, then −1. (+1/0) lies 1.99 eV above the valence-band top and 1.28 eV below the conduction-band bottom. (0/−1) lies 2.52 eV above the valence-band top and 0.75 eV below the conduction-band bottom.", "At a charge of −1, it has 4 O at 2.02 to 2.07 Å, where Sn had 6 O at 2.03 to 2.11 Å (of which 2 O are now 2.57 Å away). At a charge of 0, with one unpaired electron and 83% of the atoms' spin on one Au and two O, it has 6 O at 2.02 to 2.26 Å, where Sn had 6 O at 2.03 to 2.11 Å. At a charge of +1, it has 6 O at 2.01 to 2.05 Å, where Sn had 6 O at 2.03 to 2.11 Å.", "Formation energy, not settled: 2.33 eV with the Fermi level in mid-gap (0.69 eV at the valence-band top and 1.93 eV at the conduction-band bottom), under the conditions of growth that favour the defect most, with chemical potentials, counted from the elements at 0 K, of 0.00 eV for Au and −3.41 eV for Sn, in equilibrium with elemental Au, O₂ gas at 1000 K and 1 bar and solid SnO₂ from the Materials Project. These energies put the crystal 7 meV per atom above its competing phases of other formulas, which is within the functional's error, so it is taken as level with them, which narrows the chemical potentials' range or fixes them.", "At a charge of 0 the defect can capture a hole from the valence-band top, which frees 1.99 eV. Its luminescence isn't settled, since its levels aren't, so these numbers are only for information. The atoms then move, by 2.0 amu^½ Å in mass-weighted distance, and give 1.00 eV to phonons, so the emission peaks at 0.99 eV. Of that relaxation, 0.26 eV is the correction for the cell's size, mostly for the ions' polarisation beyond it. The motion and its forces are only those within the cell. By the forces that set off that motion, the phonons' mean energy is 41 meV, and so the Huang–Rhys factor is 25. That makes the band 0.48 eV wide at half its height in the cold, and 0.59 eV at 300 K. The two states' parabolas cross 0.24 eV up, which is the classical barrier to capture without light. Any error in HSE06's gap passes into these energies.", "At a charge of +1, −1 and −3 at least one starting structure didn't settle, or moved atoms too far out for this cell, and is left out. Where Au has a partly filled d or f shell, its levels are less sure, since r²SCAN misplaces such a shell.", "The chemical potentials rest on energies at 0 K in r²SCAN, by our DFT code, of the elements, the host and any competing phases, each relaxed within its symmetry and searched for lower magnetic states in small cells. Those phases were picked from lists of known and predicted crystals by earlier calculations and learned potentials' estimates, so one may have been missed. Unmeasured cells that seem to be only the host with a little of the guest weren't counted."], "on HSE06": ["The defect's levels aren't settled, since at a charge of −1 a run didn't finish or didn't settle. The study goes on without counting those runs of the defect, so none of the numbers below is settled.", "Our DFT code then relaxed the perfect cell and five of the defect's structures in HSE06, on the same lattice. The perfect cell's atoms moved by up to 0.02 Å, which gained 0.13 eV, and the defect's structures were given the same moves beforehand. The valence-band top and the gap of 3.31 eV are HSE06's by our DFT code for the crystal's own cell, whose atoms were relaxed likewise, but on a k-mesh and with its symmetry kept. That widened the gap by 0.04 eV.", "At each structure's end our DFT code searched for a lower electronic state, with the net spin free. The atoms were held in that search, so it can miss a state that is lower only once they have moved. For the states that count it found none more than 0.03 eV lower.", "As the Fermi level rises through the gap, the defect's charge goes from +1 to 0, then −1. (+1/0) lies 1.95 eV above the valence-band top and 1.36 eV below the conduction-band bottom. (0/−1) lies 2.31 eV above the valence-band top and 1.00 eV below the conduction-band bottom.", "Counting from the valence-band top, the study from r²SCAN's energies, in HSE06's gap of 3.27 eV on r²SCAN's structure, has (+1/0) at 1.99 eV; (0/−1) at 2.52 eV.", "At a charge of −1, it has 4 O at 1.99 to 2.03 Å, where Sn had 6 O at 2.02 to 2.10 Å (of which 2 O are now 2.55 Å away). At a charge of 0, with one unpaired electron and 84% of the atoms' spin on one Au and two O, it has 6 O at 1.99 to 2.24 Å, where Sn had 6 O at 2.02 to 2.10 Å. At a charge of +1, it has 6 O at 1.98 to 2.01 Å, where Sn had 6 O at 2.02 to 2.10 Å.", "The defect's own relaxation in HSE06 gained 0.06 eV at +1, 0.03 eV at 0, 0.04 eV at −1, 0.58 eV at −2 and 0.04 eV at −3.", "At a charge of 0 the defect can capture a hole from the valence-band top, which frees 1.95 eV. Its luminescence isn't settled, since its levels aren't, so these numbers are only for information. The atoms then move, by 2.1 amu^½ Å in mass-weighted distance, and give 1.30 eV to phonons, so the emission peaks at 0.65 eV. Of that relaxation, 0.28 eV is the correction for the cell's size, mostly for the ions' polarisation beyond it. The motion and its forces are only those within the cell. By the forces that set off that motion, the phonons' mean energy is 49 meV, and so the Huang–Rhys factor is 26. That makes the band 0.59 eV wide at half its height in the cold, and 0.69 eV at 300 K. The two states' parabolas cross 0.08 eV up, which is the classical barrier to capture without light. Any error in HSE06's gap passes into these energies.", "At a charge of +1, −1 and −3 at least one starting structure didn't settle, or moved atoms too far out for this cell, and is left out. Where Au has a partly filled d or f shell, its levels are less sure, since its starting structures and spins come from semilocal functionals, and a hybrid too can misplace such a shell."], "on DD-RSH-CAM": ["The defect's levels aren't settled, since at a charge of −1 a run didn't finish or didn't settle. The study goes on without counting those runs of the defect, so none of the numbers below is settled.", "Our DFT code then relaxed the perfect cell and five of the defect's structures in DD-RSH-CAM, on the same lattice. The perfect cell's atoms moved by up to 0.04 Å, which gained 0.55 eV, and the defect's structures were given the same moves beforehand. The valence-band top and the gap of 4.78 eV are DD-RSH-CAM's by our DFT code for the crystal's own cell, whose atoms were relaxed likewise, but on a k-mesh and with its symmetry kept. That widened the gap by 0.08 eV. DD-RSH-CAM's share of exact exchange falls from 100% at short range to 24% at long range, which is the inverse of the crystal's electronic permittivity, and is half way between at 0.3 Å.", "At each structure's end our DFT code searched for a lower electronic state, with the net spin free. The atoms were held in that search, so it can miss a state that is lower only once they have moved. For the states that count it found none more than 0.03 eV lower.", "As the Fermi level rises through the gap, the defect's charge goes from +1 to 0, then −1, then −2. (+1/0) lies 2.82 eV above the valence-band top and 1.96 eV below the conduction-band bottom. (0/−1) lies 3.21 eV above the valence-band top and 1.56 eV below the conduction-band bottom. (−1/−2) lies 4.62 eV above the valence-band top and 0.16 eV below the conduction-band bottom.", "Counting from the valence-band top, the study from r²SCAN's energies, in HSE06's gap of 3.3 eV, has (+1/0) at 1.99 eV; (0/−1) at 2.52 eV. That puts (+1/0) 1.28 eV and (0/−1) 0.75 eV below HSE06's conduction-band bottom.", "At a charge of −1, it has 4 O at 1.99 to 2.03 Å, where Sn had 6 O at 2.01 to 2.09 Å (of which 2 O are now 2.55 Å away). At a charge of 0, with one unpaired electron and 86% of the atoms' spin on one Au and two O, it has 6 O at 1.99 to 2.24 Å, where Sn had 6 O at 2.01 to 2.09 Å. At a charge of −2, with one unpaired electron and 51% of the atoms' spin on one Au, it has 6 O at 2.14 to 2.52 Å, where Sn had 6 O at 2.01 to 2.09 Å. At a charge of +1, it has 6 O at 1.96 to 2.00 Å, where Sn had 6 O at 2.01 to 2.09 Å.", "The defect's own relaxation in DD-RSH-CAM gained 0.07 eV at +1, 0.03 eV at 0, 0.04 eV at −1, 0.71 eV at −2 and 0.08 eV at −3.", "At a charge of 0 the defect can capture a hole from the valence-band top, which frees 2.82 eV. Its luminescence isn't settled, since its levels aren't, so these numbers are only for information. The atoms then move, by 2.2 amu^½ Å in mass-weighted distance, and give 1.55 eV to phonons, so the emission peaks at 1.27 eV. Of that relaxation, 0.30 eV is the correction for the cell's size, mostly for the ions' polarisation beyond it. The motion and its forces are only those within the cell. By the forces that set off that motion, the phonons' mean energy is 52 meV, and so the Huang–Rhys factor is 30. That makes the band 0.67 eV wide at half its height in the cold, and 0.77 eV at 300 K. The two states' parabolas cross 0.26 eV up, which is the classical barrier to capture without light. Any error in DD-RSH-CAM's gap passes into these energies.", "At a charge of +1, −1 and −3 at least one starting structure didn't settle, or moved atoms too far out for this cell, and is left out. Where Au has a partly filled d or f shell, its levels are less sure, since its starting structures and spins come from semilocal functionals, and a hybrid too can misplace such a shell. That near the conduction-band bottom, and at so high a charge, (−1/−2) may not lie in the gap at all, given the error of the correction for the cell's size."]}, "run_times": ["HSE06 single point, with a search for lower states, in our DFT code (112 atoms): 18 s on one H100.", "HSE06 relaxation, with a search for lower states, in our DFT code (112 atoms): 21 s on one H200.", "HSE06 band edges of the host in our DFT code (28 atoms): 30 s on 16 vCPUs (AMD EPYC).", "HSE06 relaxation of the host's own cell in our DFT code (28 atoms): 87 s on 8 vCPUs (AMD EPYC).", "HSE06 band edges of the host in our DFT code (28 atoms): 61 s on 8 vCPUs (AMD EPYC).", "HSE06 relaxation, with a search for lower states, in our DFT code, 5 runs (112 atoms): 564 to 3,451 s each on 16 vCPUs (AMD EPYC).", "DD-RSH-CAM single point, with a search for lower states, in our DFT code, 2 runs (112 atoms): 392 to 419 s each on 16 vCPUs (AMD EPYC, Intel Xeon).", "DD-RSH-CAM relaxation, with a search for lower states, in our DFT code, 6 runs (112 atoms): 544 to 4,126 s each on 16 vCPUs (AMD EPYC, Intel Xeon).", "DD-RSH-CAM band edges of the host in our DFT code (28 atoms): 41 s on 16 vCPUs (AMD EPYC).", "DD-RSH-CAM relaxation of the host's own cell in our DFT code (28 atoms): 169 s on 8 vCPUs (Intel Xeon).", "DD-RSH-CAM band edges of the host in our DFT code (28 atoms): 123 s on 8 vCPUs (AMD EPYC).", "HSE06 single point, with a search for lower states, in our DFT code (112 atoms): 141 s on 16 vCPUs (AMD EPYC)."]}